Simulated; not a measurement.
{"formula": "NdSb", "space_group": "Fm-3m", "property": "plasma frequency and Fermi velocity", "method": {"name": "r²SCAN+rVV10", "program": "Our DFT code and BoltzTraP2 26.3.1", "known_error": "In our tests on 28 metals, its plasma frequencies missed the measured ones by 13% in the median and were mostly too high, most of all in the magnets Fe and FeSn, at 1.7 and 2.6 times the measured."}, "notes": ["BoltzTraP2 interpolated the bands from 256 irreducible k-points. The sums over the Fermi surface are at 300 K, without spin–orbit coupling. The plasma frequency is Drude's, unscreened. All electrons are taken to have one mean free path λ, which isn't calculated. Correlations that make electrons heavier are left out.", "The remaining notes are on the crystal's structure and ground state.", "Nd is calculated as trivalent, with its 4f electrons held in the core, so their moment and levels are left out. Its PAW file is pslibrary's, regenerated with an added f projector that was set by agreement with VASP.", "The ground state's values with spin–orbit coupling are our DFT code's without it, plus the changes that VASP finds in r²SCAN, since our DFT code can't add it with our PAW files that hold 4f electrons in the core."], "values": {"plasma_frequency_eV": 2.31, "rms_fermi_velocity_1e5_m_per_s": 7.56, "resistivity_times_mean_free_path_1e-16_ohm_m2": 71.2}, "structure": {"cell": {"a": 6.37}, "sites": [["Nd", "4a", 0, 0, 0], ["Sb", "4b", 0.5, 0.5, 0.5]], "relaxed_in": "r²SCAN+rVV10", "starting_structure": "a measured one from the Crystallography Open Database"}, "ground_state": {"method": "r²SCAN+rVV10", "program": "our DFT code", "energy_above_hull_meV_per_atom": 0, "magnetic_order_without_4f_moments": "none"}, "notes_on_the_results": {"notes": ["On their own k-mesh, these sums have 0.12 states per eV and atom at the Fermi level."]}, "run_times": {"this_property": ["Our DFT code, r²SCAN+rVV10 single point with band energies, 5 runs (2 atoms, 9×9×9 k-mesh): from 5 s (bands at 47 k-points) to 8 s (bands at 320 k-points) on 4 vCPUs (AMD EPYC), summing to 34 s.", "BoltzTraP2, band interpolation and Boltzmann transport, 3 runs (2 atoms, 4 bands): from 5 s (47 irreducible k-points) to 10 s (256 irreducible k-points) on 4 vCPUs (AMD EPYC), summing to 21 s.", "Together these used 3.7 vCPU-minutes."]}}